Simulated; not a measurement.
{"formula": "GaAlSb2", "space_group": "R3m", "property": "dielectric response", "method": {"name": "r²SCAN perturbation theory for the field, and r²SCAN+rVV10 finite displacements for the vibrations, at 0 K", "program": "dft", "known_error": "In our tests against measurements, in r²SCAN, electronic permittivities of main-group and closed-shell compounds were typically 4% too high (65 crystals), and static ones under 20 were 4% off (85, mostly measured at room temperature)."}, "notes": ["In our tests on crystals that have gaps under 1.5 eV and no Pb or Bi, the electronic permittivity was up to 40% off.", "The indices and the reflectance, at normal incidence, hold well below the gap and above the vibrations, and the polarisability is by Clausius and Mossotti's relation. A single permittivity is a mean over directions, and the single index and the reflectance follow from the mean electronic permittivity. The principal indices are listed lowest first, and the birefringence is their spread.", "Tensors have x along a and y in the plane of a and b, and a Born tensor is that of the atom at its site's listed position, with a row for each direction of the field. An element's sites are numbered in the structure's order.", "The listed frequencies are harmonic, at Γ and transverse, with each degenerate set given once. Stability away from Γ wasn't calculated.", "The static permittivity is for a cell that keeps its shape, so it leaves out any part from a piezoelectric strain.", "The values leave out spin–orbit coupling.", "The remaining notes are on the crystal's structure and ground state.", "Without spin–orbit coupling, a narrow gap in r²SCAN+rVV10 of a compound of Sb, Te, Hg or Tl can be too wide as well as too narrow.", "With spin–orbit coupling a gap in r²SCAN+rVV10 is usually too narrow, so it needn't be nearer the real one than the gap without."], "caution": "Some of these results are doubtful; see the notes after them.", "values": {"static_permittivity": 13.7, "electronic_permittivity": 12.5, "ionic_permittivity": 1.23, "refractive_index": 3.54, "principal_refractive_indices": [3.509, 3.549, 3.549], "birefringence": 0.039, "reflectance_below_the_gap": 0.313, "electronic_polarisability_Å3_per_formula_unit": 21.8, "static_permittivity_tensor": [[13.8, 0, 0], [0, 13.8, 0], [0, 0, 13.6]], "electronic_permittivity_tensor": [[12.6, 0, 0], [0, 12.6, 0], [0, 0, 12.3]], "born_charges_e": [{"site": "Ga", "mean": 1.84, "tensor": [[1.85, 0, 0], [0, 1.85, 0], [0, 0, 1.83]]}, {"site": "Al", "mean": 1.73, "tensor": [[1.69, 0, 0], [0, 1.69, 0], [0, 0, 1.8]]}, {"site": "Sb1", "mean": -1.83, "tensor": [[-1.78, 0, 0], [0, -1.78, 0], [0, 0, -1.92]]}, {"site": "Sb2", "mean": -1.75, "tensor": [[-1.76, 0, 0], [0, -1.76, 0], [0, 0, -1.71]]}], "infrared_active_frequencies_cm-1": [48, 155, 213, 217, 319, 324], "permittivity_that_each_adds": [0.03, 0.0, 0.21, 0.39, 0.39, 0.21], "other_optical_frequencies_cm-1": [], "highest_polar_longitudinal_frequency_cm-1": 332}, "structure": {"cell": {"a": 4.338, "c": 21.234}, "sites": [["Ga", "3a", 0, 0, 0], ["Al", "3a", 0, 0, 0.4997], ["Sb", "3a", 0, 0, 0.1246], ["Sb", "3a", 0, 0, 0.6253]], "relaxed_in": "r²SCAN+rVV10", "starting_structure": "a calculated one from the Materials Project"}, "ground_state": {"method": "r²SCAN+rVV10", "program": "dft", "energy_above_hull_meV_per_atom": 3, "magnetic_order": "none"}, "notes_on_the_results": {"notes": ["The least direct gap is only 0.70 eV in r²SCAN, whose gaps are usually too narrow, so the electronic permittivity and the figures that follow from it may be too large. In our tests r²SCAN's ε∞ was 7% above measurement in GaAs, but 29% in Cu₂O, whose band edge has d states.", "Of the 1.23 that the ions add to the mean permittivity, 0.39 comes from the vibration at 319 cm⁻¹ (kinetic energy 82% Al and 18% Sb), 0.39 from that at 217 cm⁻¹ (63% Ga and 37% Sb) and 0.21 from that at 324 cm⁻¹ (90% Al). The lowest vibration that adds 0.1 or more is at 213 cm⁻¹ (78% Ga and 21% Sb), and adds 0.21. The polar vibrations' mean frequency, weighted by what each adds and taken over inverse squares, is 253 cm⁻¹. That leaves out those under 213 cm⁻¹, which together add only 0.03.", "The lowest optical vibration's kinetic energy is 73% Sb and 17% Ga, and the highest one's 90% Al."]}, "run_times": {"this_property": ["r²SCAN+rVV10 finite-difference Γ-point phonons with their ground state (4 atoms, 392 k-points): 26 s on 16 vCPUs (AMD EPYC).", "r²SCAN DFPT permittivity and Born charges with their ground state (4 atoms, 392 k-points, 392-point k-mesh for the density and further k-points of its own for the field's response): 36 s on 16 vCPUs (AMD EPYC).", "Together these used 17 vCPU-minutes."]}}